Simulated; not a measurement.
{"formula": "CaScAlSiO6", "space_group": "C2", "property": "band gap", "method": {"name": "HSE06, without phonons or spin–orbit coupling, but for the values that name the coupling", "program": "dft"}, "notes": ["Coordinates of k are in the reciprocal axes of the conventional cell."], "values": {"band_gap_eV": 6.71, "gap_type": "indirect", "valence_top_at": "Γ", "conduction_bottom_at": "zone-boundary point k = (0, 0, 0.5)", "least_direct_gap_eV": 6.75, "least_direct_gap_at": "zone-boundary point k = (0, 0, 0.5)", "band_gap_with_spin_orbit_eV": 6.7}, "structure": {"cell": {"a": 9.913, "b": 8.987, "c": 5.466, "beta": 106.07}, "sites": [["Ca", "2a", 0, 0, 0], ["Ca", "2b", 0, 0.3779, 0.5], ["Sc", "2a", 0, 0.5903, 0], ["Sc", "2b", 0, 0.7828, 0.5], ["Al", "4c", 0.2109, 0.094, 0.5172], ["Si", "4c", 0.2071, 0.2777, 0.0146], ["O", "4c", 0.1062, 0.5935, 0.3822], ["O", "4c", 0.121, 0.7755, 0.8963], ["O", "4c", 0.1291, 0.9283, 0.4081], ["O", "4c", 0.1386, 0.4386, 0.9254], ["O", "4c", 0.146, 0.1709, 0.7626], ["O", "4c", 0.1475, 0.2117, 0.2439]], "relaxed_in": "r²SCAN", "starting_structure": "a calculated one from the Alexandria database"}, "ground_state": {"method": "r²SCAN", "program": "dft", "energy_above_hull_meV_per_atom": 12, "band_gap_eV": 5.35, "magnetic_order": "none"}, "notes_on_the_results": {"notes": ["The gap with spin–orbit coupling is HSE06's, less the 0.01 eV that the coupling takes from the gap in r²SCAN on this structure."], "on_the_method": {"known_error": "In our tests on 19 crystals other than halides to which it gave over 6 eV, HSE06 missed the measured gap, mostly an edge of absorption, by 0.65 eV on average, and was usually too narrow."}}, "run_times": {"this_property": ["HSE06 single point with band energies (20 atoms, 30 k-points, bands at 4 k-points): 31 s on 16 vCPUs (AMD EPYC).", "r²SCAN+SOC single point with band energies (20 atoms, 45 k-points, with a search for the band edges over many further k-points): 57 s on 16 vCPUs (AMD EPYC).", "Together these used 23 vCPU-minutes.", "Of these, the runs added for a study of the band edges with spin–orbit coupling (methods run: r²SCAN+SOC) used 15 vCPU-minutes.", "A calculation may also rest on runs that weren't added for it."]}}